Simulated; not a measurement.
{"formula": "Cs2SiSe4", "space_group": "C2/m", "property": "electronic permittivity and Born charges", "method": {"name": "HSE06 perturbation theory, with the ions held, on the structure from r²SCAN+rVV10", "program": "dft", "known_error": "In our tests of HSE06 on 19 crystals without moments, the electronic permittivity was typically 2% from the measured one, and at worst 35% too low."}, "notes": ["The indices and the reflectance, at normal incidence, hold well below the gap and above the vibrations, and the polarisability is by Clausius and Mossotti's relation. A single permittivity is a mean over directions, and the single index and the reflectance follow from the mean electronic permittivity. The principal indices are listed lowest first, and the birefringence is their spread.", "Tensors have x along a and y in the plane of a and b, and a Born tensor is that of the atom at its site's listed position, with a row for each direction of the field. An element's sites are numbered in the structure's order.", "The structure's stability wasn't tested in HSE06.", "The remaining notes are on the crystal's structure and ground state.", "The gap in r²SCAN+rVV10 is typically 20 to 30% too narrow, by our tests."], "caution": "Some of these results are doubtful; see the notes after them.", "values": {"electronic_permittivity": 3.98, "refractive_index": 2.0, "principal_refractive_indices": [1.914, 1.932, 2.133], "birefringence": 0.219, "reflectance_below_the_gap": 0.11, "electronic_polarisability_Å3_per_formula_unit": 29.1, "electronic_permittivity_tensor": [[4.38, 0, 0.33], [0, 3.66, 0], [0.33, 0, 3.9]], "born_charges_e": [{"site": "Cs1", "mean": 1.36, "tensor": [[1.14, 0, 0.26], [0, 1.39, 0], [0.17, 0, 1.55]]}, {"site": "Cs2", "mean": 1.35, "tensor": [[1.59, 0, -0.25], [0, 1.23, 0], [-0.17, 0, 1.24]]}, {"site": "Si", "mean": 2.02, "tensor": [[2.11, 0, 0.12], [0, 1.58, 0], [-0.71, 0, 2.36]]}, {"site": "Se1", "mean": -1.76, "tensor": [[-2.58, 0, -0.49], [0, -1.22, 0], [-0.44, 0, -1.48]]}, {"site": "Se2", "mean": -1.57, "tensor": [[-1.54, 0, 0.31], [0, -1.1, 0], [0.74, 0, -2.07]]}, {"site": "Se3", "mean": -0.7, "tensor": [[-0.36, 0.21, 0.02], [0.29, -0.94, -0.13], [0.2, -0.11, -0.8]]}]}, "structure": {"cell": {"a": 15.162, "b": 7.577, "c": 10.027, "beta": 121.97}, "sites": [["Cs", "4i", 0.0878, 0, 0.3522], ["Cs", "4i", 0.3407, 0, 0.2186], ["Si", "4i", 0.3435, 0, 0.7997], ["Se", "4i", 0.1869, 0, 0.7687], ["Se", "4i", 0.3731, 0, 0.6072], ["Se", "8j", 0.0887, 0.2554, 0.0361]], "relaxed_in": "r²SCAN+rVV10", "starting_structure": "a measured one from the Crystallography Open Database"}, "ground_state": {"method": "r²SCAN+rVV10", "program": "dft", "energy_above_hull_meV_per_atom": 0, "magnetic_order": "none"}, "notes_on_the_results": {"notes": ["Those differ slightly, which adds to the error of any difference between the runs, and can by itself fail a check.", "The field's k-mesh was a little too coarse. So HSE06's response is corrected by two thirds of the change that r²SCAN shows from that mesh to a converged one, since HSE06's electronic permittivity changed by about that share in our tests. Uncorrected, the mean electronic permittivity is 3.94."]}, "run_times": {"this_property": ["HSE06 single point (14 atoms, 12 k-points): 16 s on 16 vCPUs (Intel Xeon).", "HSE06 DFPT permittivity and Born charges with their ground state (14 atoms, 12 k-points): 11 min on 32 vCPUs (Intel Xeon).", "r²SCAN DFPT permittivity and Born charges with their ground state (14 atoms, 12 k-points): 1.8 min on 16 vCPUs (Intel Xeon).", "r²SCAN DFPT permittivity and Born charges with their ground state (14 atoms, 36 k-points, further k-points of its own for the field's response): 46 s on 16 vCPUs (AMD EPYC).", "Together these used 6.5 vCPU-hours."]}}